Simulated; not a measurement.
{"material": "monolayer phosphorene on Bi(0001)", "family": "contacts to monolayer semiconductors", "design": {"channel": "phosphorene", "contact": "Bi", "face": null}, "system": "monolayer phosphorene on Bi(0001)", "channel": "phosphorene", "contact": "Bi", "contact_structure": "arsenic type", "contact_face": "(0001)", "method": "One unstrained sheet on a slab of the contact, relaxed in r²SCAN+rVV10 by our DFT code, with 0.1 eV of Gaussian smearing, from a structure that the learned potential PET-MAD had chosen and relaxed. The free sheet's HSE06 band edges, with spin–orbit shifts from r²SCAN in VASP, are placed by the electrostatic potential at the sheet's innermost atoms. The values are the cells' weighted mean.", "check_against_measurements": {"summary": "Against published spectra of 18 monolayers on clean conductors (such as those of Bruix et al.), hole barriers were 0.20 eV off (root mean square, and 0.64 at worst), and the change from one channel to another 0.13 eV off, while three monolayer transistors' electron barriers (Xing et al. and Liu et al.) were 0.16 to 0.63 eV under the calculated ones. The change from one contact to another is much less sure: in those spectra it was 0.23 eV off, no better than predicting no change (0.20), and in devices, mostly of thicker flakes that were calculated as one sheet, it was 0.34 eV off against 0.42, a gain that rests on one laboratory's series, with only 5 of 14 large calculated changes measured at half their size or more. One more measured contact gave no result, as its relaxation didn't settle. A later comparison, with one spectrum each of MoSSe, WSSe, PtTe₂, phosphorene, arsenene and PbI₂ (such as that of Sakano et al.), was worse: their hole barriers were 0.38 eV off (0.73 for phosphorene), and a change of channel 0.41 eV, against 0.73 for predicting none. Beyond those, only the dichalcogenides of Mo and W, PtSe₂, InSe and GaSe were compared. The other properties, the metallic compounds and most of the other contacts weren't.", "properties": {"electron barrier": {"bar": "missed, with an error of 0.23 eV in a change of contact in spectra, against 0.20 for predicting no change, though it met the bar in devices and, over all the spectra, for a change of channel", "least_change_taken_as_resolved": "0.45 eV"}, "hole barrier": {"bar": "missed, with an error of 0.23 eV in a change of contact in spectra, against 0.20 for predicting no change, though it met the bar in devices and, over all the spectra, for a change of channel", "least_change_taken_as_resolved": "0.45 eV"}}, "failed": {"a barrier's change between two contacts, against spectra": "an error in a change of 0.23 eV, against a bar of 0.40 and 0.20 for predicting no change, though it beat that against devices"}}, "limits": "This is an ideal, clean and static contact to an undoped sheet, unlike a metal that is evaporated straight onto one. The free sheet's edges are moved rigidly, which leaves out the contact's screening of the gap and the mixing of their states. Barriers read from transistors can be far lower. Only pure Fe, Co and Ni have spin, and no charge density wave is looked for. The sheet can shift one thin slab's work function by up to about 0.3 eV.", "definitions": "The electron barrier is the sheet's conduction edge less the Fermi level, and the hole barrier the Fermi level less its valence edge. The spacing is between the two facing planes of atoms. The work of separation parts the two without letting either relax.", "free_sheet": {"structure": "black phosphorus", "lattice_A": [3.287, 4.587], "ionisation_energy_eV": 5.432, "electron_affinity_eV": 3.915}, "values": {"electron_barrier_eV": 0.501, "hole_barrier_eV": 1.016, "work_function_of_slab_underside_eV": 4.134, "vacuum_level_change_on_adding_sheet_eV": 0.369, "rigid_work_of_separation_J_per_m2": 0.355, "spacing_between_outer_planes_A": 3.243}, "cells": [{"contact_thickness": "6 planes", "contact_strains": [0.0148, -0.0204], "area_A2": 105.52, "weight": 0.5, "values": {"electron_barrier_eV": 0.494, "hole_barrier_eV": 1.023, "work_function_of_slab_underside_eV": 4.133, "vacuum_level_change_on_adding_sheet_eV": 0.363, "rigid_work_of_separation_J_per_m2": 0.353, "spacing_between_outer_planes_A": 3.248}, "largest_force_eV_per_A": 0.011, "structure_from_learned_potential": {"cell_A": [[0.0, 4.587, 0.0], [-23.006, 0.0, 0.0], [0.0, 0.0, 29.293]], "symbols": ["P", "P", "P", "P", "P", "P", "P", "P", "P", "P", "P", "P", "P", "P", "P", "P", "P", "P", "P", "P", "P", "P", "P", "P", "P", "P", "P", "P", "Bi", "Bi", "Bi", "Bi", "Bi", "Bi", "Bi", "Bi", "Bi", "Bi", "Bi", "Bi", "Bi", "Bi", "Bi", "Bi", "Bi", "Bi", "Bi", "Bi", "Bi", "Bi", "Bi", "Bi", "Bi", "Bi", "Bi", "Bi", "Bi", "Bi", "Bi", "Bi", "Bi", "Bi", "Bi", "Bi"], "positions_A": [[-32.214, 3.908, 22.278], [-30.571, 5.366, 22.262], [-30.572, 6.206, 20.177], [-32.219, 7.671, 20.183], [-28.928, 3.91, 22.278], [-27.285, 5.369, 22.28], [-27.282, 6.189, 20.181], [-28.925, 7.668, 20.185], [-25.638, 3.912, 22.284], [-23.998, 5.373, 22.262], [-24.003, 6.205, 20.173], [-25.643, 7.682, 20.187], [-22.357, 3.914, 22.269], [-20.713, 5.372, 22.282], [-20.708, 6.194, 20.189], [-22.35, 7.663, 20.182], [-19.068, 3.914, 22.293], [-17.422, 5.372, 22.283], [-17.429, 6.193, 20.19], [-19.068, 7.681, 20.193], [-15.779, 3.913, 22.27], [-14.138, 5.372, 22.262], [-14.135, 6.204, 20.173], [-15.787, 7.664, 20.181], [-12.497, 3.911, 22.282], [-10.85, 5.368, 22.282], [-10.852, 6.186, 20.184], [-12.492, 7.678, 20.184], [-19.061, 2.28, 16.931], [-15.219, -0.008, 17.009], [-11.39, 2.299, 16.917], [-7.557, -0.022, 17.031], [-3.715, 2.298, 16.913], [0.102, 0.008, 17.011], [-21.672, 2.304, 15.38], [-17.777, 4.566, 15.368], [-14.001, 2.287, 15.366], [-10.099, 4.591, 15.364], [-6.338, 2.27, 15.387], [-2.44, 4.594, 15.346], [-20.45, 0.0, 12.83], [-16.616, 2.293, 12.83], [-12.781, 4.586, 12.83], [-8.947, 2.293, 12.83], [-5.113, 4.586, 12.83], [-1.278, 2.293, 12.83], [0.0, 0.0, 11.222], [-19.172, 2.293, 11.222], [-15.338, 0.0, 11.222], [-11.503, 2.293, 11.222], [-7.669, 0.0, 11.222], [-3.834, 2.293, 11.222], [-21.728, 2.293, 8.616], [-17.894, 4.586, 8.616], [-14.06, 2.293, 8.616], [-10.225, 4.586, 8.616], [-6.391, 2.293, 8.616], [-2.556, 4.586, 8.616], [-1.278, 2.293, 7.0], [-20.45, 4.586, 7.0], [-16.616, 2.293, 7.0], [-12.781, 4.586, 7.0], [-8.947, 2.293, 7.0], [-5.113, 4.586, 7.0]]}, "structure_after_dft": {"cell_A": [[0.0, 4.587, 0.0], [-23.006, 0.0, 0.0], [0.0, 0.0, 29.293]], "symbols": ["P", "P", "P", "P", "P", "P", "P", "P", "P", "P", "P", "P", "P", "P", "P", "P", "P", "P", "P", "P", "P", "P", "P", "P", "P", "P", "P", "P", "Bi", "Bi", "Bi", "Bi", "Bi", "Bi", "Bi", "Bi", "Bi", "Bi", "Bi", "Bi", "Bi", "Bi", "Bi", "Bi", "Bi", "Bi", "Bi", "Bi", "Bi", "Bi", "Bi", "Bi", "Bi", "Bi", "Bi", "Bi", "Bi", "Bi", "Bi", "Bi", "Bi", "Bi", "Bi", "Bi"], "positions_A": [[-32.206, 3.916, 22.263], [-30.563, 5.385, 22.271], [-30.562, 6.223, 20.174], [-32.219, 7.686, 20.156], [-28.917, 3.919, 22.263], [-27.276, 5.39, 22.298], [-27.275, 6.194, 20.177], [-28.909, 7.693, 20.153], [-25.636, 3.911, 22.284], [-23.989, 5.378, 22.266], [-23.999, 6.206, 20.164], [-25.638, 7.694, 20.17], [-22.348, 3.907, 22.277], [-20.698, 5.37, 22.276], [-20.697, 6.177, 20.161], [-22.337, 7.663, 20.178], [-19.06, 3.893, 22.303], [-17.419, 5.37, 22.273], [-17.424, 6.177, 20.163], [-19.061, 7.675, 20.181], [-15.772, 3.905, 22.276], [-14.128, 5.374, 22.268], [-14.12, 6.194, 20.163], [-15.779, 7.655, 20.179], [-12.483, 3.907, 22.286], [-10.844, 5.386, 22.3], [-10.846, 6.188, 20.182], [-12.483, 7.687, 20.167], [-19.08, 2.273, 16.897], [-15.242, 0.034, 16.948], [-11.412, 2.303, 16.89], [-7.577, -0.038, 16.953], [-3.741, 2.323, 16.89], [0.089, 0.027, 16.948], [-21.685, 2.32, 15.309], [-17.81, 4.566, 15.3], [-14.018, 2.326, 15.304], [-10.14, 4.594, 15.296], [-6.35, 2.257, 15.31], [-2.474, 4.618, 15.292], [-20.45, 0.0, 12.821], [-16.616, 2.293, 12.821], [-12.781, 4.586, 12.821], [-8.947, 2.293, 12.821], [-5.113, 4.586, 12.821], [-1.278, 2.293, 12.821], [0.0, 0.0, 11.211], [-19.172, 2.293, 11.211], [-15.338, 0.0, 11.211], [-11.503, 2.293, 11.211], [-7.669, 0.0, 11.211], [-3.834, 2.293, 11.211], [-21.728, 2.293, 8.72], [-17.894, 4.586, 8.72], [-14.06, 2.293, 8.72], [-10.225, 4.586, 8.72], [-6.391, 2.293, 8.72], [-2.556, 4.586, 8.72], [-1.278, 2.293, 7.1], [-20.45, 4.586, 7.1], [-16.616, 2.293, 7.1], [-12.781, 4.586, 7.1], [-8.947, 2.293, 7.1], [-5.113, 4.586, 7.1]]}}, {"contact_thickness": "8 planes", "contact_strains": [0.0148, -0.0204], "area_A2": 105.52, "weight": 0.5, "values": {"electron_barrier_eV": 0.508, "hole_barrier_eV": 1.01, "work_function_of_slab_underside_eV": 4.135, "vacuum_level_change_on_adding_sheet_eV": 0.375, "rigid_work_of_separation_J_per_m2": 0.357, "spacing_between_outer_planes_A": 3.239}, "largest_force_eV_per_A": 0.011, "structure_from_learned_potential": {"cell_A": [[0.0, 4.587, 0.0], [-23.006, 0.0, 0.0], [0.0, 0.0, 33.434]], "symbols": ["P", "P", "P", "P", "P", "P", "P", "P", "P", "P", "P", "P", "P", "P", "P", "P", "P", "P", "P", "P", "P", "P", "P", "P", "P", "P", "P", "P", "Bi", "Bi", "Bi", "Bi", "Bi", "Bi", "Bi", "Bi", "Bi", "Bi", "Bi", "Bi", "Bi", "Bi", "Bi", "Bi", "Bi", "Bi", "Bi", "Bi", "Bi", "Bi", "Bi", "Bi", "Bi", "Bi", "Bi", "Bi", "Bi", "Bi", "Bi", "Bi", "Bi", "Bi", "Bi", "Bi", "Bi", "Bi", "Bi", "Bi", "Bi", "Bi", "Bi", "Bi", "Bi", "Bi", "Bi", "Bi"], "positions_A": [[-29.463, 1.623, 26.43], [-27.821, 3.083, 26.412], [-27.827, 3.914, 24.322], [-29.466, 5.393, 24.332], [-26.178, 1.624, 26.416], [-24.533, 3.079, 26.424], [-24.532, 3.902, 24.33], [-26.173, 5.372, 24.329], [-22.89, 1.62, 26.434], [-21.246, 3.079, 26.425], [-21.249, 3.9, 24.332], [-22.889, 5.387, 24.334], [-19.601, 1.623, 26.419], [-17.958, 3.08, 26.409], [-17.956, 3.914, 24.32], [-19.608, 5.373, 24.331], [-16.317, 1.62, 26.427], [-14.672, 3.077, 26.427], [-14.674, 3.895, 24.329], [-16.313, 5.387, 24.328], [-13.031, 1.617, 26.418], [-11.388, 3.074, 26.415], [-11.388, 3.913, 24.33], [-13.034, 5.378, 24.324], [-9.742, 1.62, 26.42], [-8.102, 3.08, 26.428], [-8.098, 3.899, 24.329], [-9.742, 5.377, 24.328], [-19.05, 2.292, 21.157], [-15.216, 0.004, 21.057], [-11.391, 2.266, 21.18], [-7.535, 0.004, 21.056], [-3.73, 2.31, 21.158], [0.118, -0.028, 21.076], [-21.606, 2.258, 19.509], [-17.83, 4.587, 19.511], [-13.926, 2.295, 19.5], [-10.165, 4.558, 19.537], [-6.266, 2.301, 19.481], [-2.494, 4.604, 19.526], [-20.45, 0.0, 16.983], [-16.616, 2.293, 16.983], [-12.781, 4.586, 16.983], [-8.947, 2.293, 16.983], [-5.113, 4.586, 16.983], [-1.278, 2.293, 16.983], [0.0, 0.0, 15.375], [-19.172, 2.293, 15.375], [-15.338, 0.0, 15.375], [-11.503, 2.293, 15.375], [-7.669, 0.0, 15.375], [-3.834, 2.293, 15.375], [-21.728, 2.293, 12.827], [-17.894, 4.586, 12.827], [-14.06, 2.293, 12.827], [-10.225, 4.586, 12.827], [-6.391, 2.293, 12.827], [-2.556, 4.586, 12.827], [-1.278, 2.293, 11.22], [-20.45, 4.586, 11.22], [-16.616, 2.293, 11.22], [-12.781, 4.586, 11.22], [-8.947, 2.293, 11.22], [-5.113, 4.586, 11.22], [0.0, 0.0, 8.62], [-19.172, 2.293, 8.62], [-15.338, 0.0, 8.62], [-11.503, 2.293, 8.62], [-7.669, 0.0, 8.62], [-3.834, 2.293, 8.62], [-2.556, 0.0, 7.0], [-21.728, 2.293, 7.0], [-17.894, 0.0, 7.0], [-14.06, 2.293, 7.0], [-10.225, 0.0, 7.0], [-6.391, 2.293, 7.0]]}, "structure_after_dft": {"cell_A": [[0.0, 4.587, 0.0], [-23.006, 0.0, 0.0], [0.0, 0.0, 33.434]], "symbols": ["P", "P", "P", "P", "P", "P", "P", "P", "P", "P", "P", "P", "P", "P", "P", "P", "P", "P", "P", "P", "P", "P", "P", "P", "P", "P", "P", "P", "Bi", "Bi", "Bi", "Bi", "Bi", "Bi", "Bi", "Bi", "Bi", "Bi", "Bi", "Bi", "Bi", "Bi", "Bi", "Bi", "Bi", "Bi", "Bi", "Bi", "Bi", "Bi", "Bi", "Bi", "Bi", "Bi", "Bi", "Bi", "Bi", "Bi", "Bi", "Bi", "Bi", "Bi", "Bi", "Bi", "Bi", "Bi", "Bi", "Bi", "Bi", "Bi", "Bi", "Bi", "Bi", "Bi", "Bi", "Bi"], "positions_A": [[-29.458, 1.616, 26.393], [-27.812, 3.083, 26.374], [-27.822, 3.911, 24.273], [-29.462, 5.398, 24.279], [-26.17, 1.613, 26.384], [-24.521, 3.075, 26.384], [-24.52, 3.883, 24.269], [-26.16, 5.368, 24.285], [-22.883, 1.599, 26.412], [-21.241, 3.074, 26.38], [-21.247, 3.882, 24.27], [-22.884, 5.381, 24.291], [-19.595, 1.608, 26.384], [-17.951, 3.076, 26.376], [-17.942, 3.897, 24.271], [-19.601, 5.358, 24.286], [-16.306, 1.61, 26.396], [-14.667, 3.087, 26.411], [-14.669, 3.89, 24.293], [-16.304, 5.389, 24.278], [-13.021, 1.619, 26.372], [-11.379, 3.088, 26.38], [-11.377, 3.926, 24.283], [-13.034, 5.388, 24.266], [-9.734, 1.622, 26.372], [-8.093, 3.092, 26.41], [-8.091, 3.898, 24.288], [-9.726, 5.396, 24.262], [-19.08, 2.326, 21.065], [-15.246, 0.008, 21.01], [-11.412, 2.257, 21.074], [-7.574, 0.028, 21.01], [-3.744, 2.315, 21.067], [0.094, -0.022, 21.013], [-21.646, 2.27, 19.416], [-17.852, 4.618, 19.425], [-13.975, 2.299, 19.417], [-10.183, 4.55, 19.433], [-6.308, 2.324, 19.413], [-2.512, 4.61, 19.428], [-20.45, 0.0, 16.954], [-16.616, 2.293, 16.954], [-12.781, 4.586, 16.954], [-8.947, 2.293, 16.954], [-5.113, 4.586, 16.954], [-1.278, 2.293, 16.954], [0.0, 0.0, 15.342], [-19.172, 2.293, 15.342], [-15.338, 0.0, 15.342], [-11.503, 2.293, 15.342], [-7.669, 0.0, 15.342], [-3.834, 2.293, 15.342], [-21.728, 2.293, 12.891], [-17.894, 4.586, 12.891], [-14.06, 2.293, 12.891], [-10.225, 4.586, 12.891], [-6.391, 2.293, 12.891], [-2.556, 4.586, 12.891], [-1.278, 2.293, 11.28], [-20.45, 4.586, 11.28], [-16.616, 2.293, 11.28], [-12.781, 4.586, 11.28], [-8.947, 2.293, 11.28], [-5.113, 4.586, 11.28], [0.0, 0.0, 8.793], [-19.172, 2.293, 8.793], [-15.338, 0.0, 8.793], [-11.503, 2.293, 8.793], [-7.669, 0.0, 8.793], [-3.834, 2.293, 8.793], [-2.556, 0.0, 7.175], [-21.728, 2.293, 7.175], [-17.894, 0.0, 7.175], [-14.06, 2.293, 7.175], [-10.225, 0.0, 7.175], [-6.391, 2.293, 7.175]]}}], "run_times": ["starting structure from the learned potential PET-MAD, 2 runs (64 to 76 atoms): 27 to 29 s each on 16 vCPUs (AMD EPYC).", "r²SCAN+rVV10 relaxation in our DFT code, 2 runs (64 to 76 atoms): 611 to 1,064 s each on 16 vCPUs (Intel Xeon).", "r²SCAN+rVV10 single point in our DFT code (64 atoms): 121 s on 16 vCPUs (AMD EPYC).", "r²SCAN+rVV10 single points on the whole and its two parts in our DFT code, 2 runs (64 to 76 atoms): 131 to 280 s each on 16 vCPUs (AMD EPYC, Intel Xeon).", "r²SCAN+rVV10 single point in our DFT code (76 atoms): 104 s on 60 vCPUs (AMD EPYC)."]}